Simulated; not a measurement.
{"formula": "LaZn2Al3", "space_group": "C2/m", "property": "Bader charges", "method": {"name": "r²SCAN, with Bader's analysis of the density", "program": "our DFT code", "known_error": "In our tests on over 100 crystals, our DFT code's and VASP's mean charges of an element differed by 0.01 e in the median, and by about 0.3 e at most, in perchlorates, where our DFT code's match a calculation with all the electrons."}, "notes": ["A Bader charge is not an oxidation state: in a salt it's usually smaller, and in an alloy it also counts how the atoms share the space.", "Our own script averages the atoms' charges, and gives any maximum of the density on a bond between two like atoms of a non-metal or metalloid to those atoms.", "Electrons between the atoms, as in an electride, count as an atom's unless the density has a maximum there."], "values": {"mean_charges_e": {"La": 1.39, "Zn": -1.36, "Al": 0.44}, "mean_basin_volumes_Å3": {"La": 23.8, "Zn": 22.8, "Al": 15.7}}, "structure": {"cell": {"a": 15.726, "b": 4.217, "c": 7.768, "beta": 115.15}, "sites": [["La", "4i", 0.1516, 0, 0.0784], ["Zn", "4i", 0.1932, 0, 0.6869], ["Zn", "4i", 0.4825, 0, 0.8342], ["Al", "4i", 0.0367, 0, 0.3685], ["Al", "4i", 0.318, 0, 0.5533], ["Al", "4i", 0.4025, 0, 0.3123]], "relaxed_in": "r²SCAN", "starting_structure": "a calculated one from the Alexandria database"}, "ground_state": {"method": "r²SCAN", "program": "our DFT code", "energy_above_hull_meV_per_atom": 81, "magnetic_order": "none"}, "run_times": {"this_property": ["Our DFT code, r²SCAN single point with Bader charges (12 atoms, 432 k-points): 35 s on 16 vCPUs (Intel Xeon)."]}}